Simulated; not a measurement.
{"formula": "TmRuGe", "space_group": "Pnma", "property": "electron–phonon coupling and superconductivity", "method": {"name": "Harmonic phonons and their coupling to the electrons by linear response in r²SCAN, without spin–orbit coupling, and then the isotropic Eliashberg equations, with an assumed μ* of 0.13, the conventional value (arXiv:cond-mat/9604124), which we take at the phonons' root mean square energy", "program": "our DFT code", "known_error": "In our tests on 39 superconductors it gave 0.3 to 5.5 times the measured transition temperature, and typically 1.3 times, on 20 its λ was typically 1.5 times the value inferred from experiment, and a few metals that hardly superconduct, or don't, got transitions of up to 12 K, but no crystal in those tests has 4f moments."}, "notes": ["The mesh of phonons stands for a supercell 11 Å wide. The electrons' smearing of 0.4 eV, with which the phonons were calculated, can hide a weak charge-density wave. For the sums over the Fermi surface, the phonons and their coupling were interpolated onto a much denser mesh.", "With an eighth of the points on the mesh for the Fermi surface, λ comes out within 1%, and the transition within 0.1 K. The full mesh's density of states is within 3% of the converged one. The phonons' own mesh wasn't refined. At q = (0, 0, 0.5), q = (0, 0.5, 0.5), q = (0.5, 0, 0.5) and q = (0.5, 0.5, 0.5) in the reciprocal axes of the cell that is given, where a distortion would double the primitive cell, the phonons are merely interpolated, so an instability there could be missed.", "The 4f moments of Tm, which would break the pairs and could remove any transition, are left out.", "Our own script gets the gap at 0 K, which is Δ and not 2Δ, from the isotropic transition by Mitrović's fit, the coherence length from that gap, and the penetration depth from λ and the plasma energy, as means over directions for a crystal without defects.", "The remaining notes are on the crystal's structure and ground state.", "Tm is calculated as trivalent, with its 4f electrons held in the core, so their moment and levels are left out. Its PAW file is pslibrary's, regenerated with an added f projector that was set by agreement with VASP."], "caution": "Some of these results are doubtful; see the notes after them.", "values": {"electron_phonon_coupling_lambda": 0.6, "lambda_by_the_element_that_moves": {"Tm": 0.26, "Ru": 0.19, "Ge": 0.15}, "three_lowest_branches_share_of_lambda_percent": 17, "most_strongly_coupled_share_of_the_zone_that_gives_half_of_lambda_percent": 45, "superconducting_temperature_without_4f_moments_K": 2.3, "superconducting_temperature_at_other_mu_star_without_4f_moments_K": {"0.10": 3.3, "0.16": 1.4}, "superconducting_temperature_anisotropic_without_4f_moments_K": 2.4, "superconducting_temperature_by_mcmillans_formula_without_4f_moments_K": 2.5, "superconducting_temperature_by_allen_and_dynes_formula_without_4f_moments_K": 2.6, "superconducting_gap_without_4f_moments_meV": 0.35, "gap_spread_without_4f_moments_percent": 32, "london_penetration_depth_without_4f_moments_nm": 78, "coherence_length_without_4f_moments_nm": 110, "sommerfeld_coefficient_with_phonon_enhancement_mJ_per_K2_per_mol_of_formula_units": 9.0, "states_of_both_spins_at_fermi_level_per_eV_per_atom": 0.8, "plasma_energy_eV": 3.2, "root_mean_square_fermi_speed_1e6_m_per_s": 0.3, "coupling_weighted_logarithmic_mean_phonon_energy_meV": 13, "coupling_weighted_root_mean_square_phonon_energy_meV": 16, "lambda_times_mean_square_phonon_energy_meV2": 160, "phonon_energy_below_which_half_of_lambda_lies_meV": 14, "highest_phonon_energy_meV": 29}, "structure": {"cell": {"a": 6.928, "b": 4.362, "c": 7.151}, "sites": [["Tm", "4c", 0.013, 0.25, 0.1928], ["Ru", "4c", 0.3448, 0.25, 0.9376], ["Ge", "4c", 0.2044, 0.25, 0.6069]], "relaxed_in": "r²SCAN", "starting_structure": "a calculated one from the Materials Project"}, "ground_state": {"method": "r²SCAN", "program": "our DFT code", "energy_above_hull_meV_per_atom": 0, "magnetic_order_without_4f_moments": "none"}, "notes_on_the_results": {"notes": ["The density of states is averaged over much less than 0.1 eV, and a mean over that range differs from it.", "The anisotropic transition temperature is from equations that let the gap vary over the Fermi surface, and follow the density of states away from the Fermi level. At a quarter of that temperature, the middle 90% of the states at the Fermi level have gaps of 0.31 to 0.43 meV, a spread of 32% of their mean.", "The remaining notes are on the crystal's structure and ground state.", "Learned potentials relaxed some other structures of this formula and put them higher, and DFT didn't calculate them, so one may still be lower."]}, "run_times": {"this_property": ["Our DFT code, r²SCAN single point, 2 runs (12 atoms): 12 s (48 k-points) and 57 s (400 k-points) on 4 vCPUs (Intel Xeon).", "Our DFT code, r²SCAN relaxation (12 atoms, 180 k-points, 3 steps): 30 s on 16 vCPUs (Intel Xeon).", "Our DFT code, r²SCAN DFPT electron–phonon coupling with its ground state, Boltzmann resistivity and Eliashberg equations (12 atoms, 216 k-points, 8-point q-mesh, 4,096-point fine k- and q-mesh): 97 min on 60 vCPUs (Intel Xeon).", "Together these used 97 vCPU-hours."]}}